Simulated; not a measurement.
{"formula": "LiMn2SbO6", "space_group": "R3", "property": "orbital make-up of the electronic states", "method": {"name": "r²SCAN+U (U = 1.7 eV on Mn), with Löwdin's projections of the states", "program": "our DFT code", "known_error": "In our tests on eleven compounds of Cr to Ni, VASP's U, which acts on other orbitals than our DFT code's, gave the d states 1 to 9 points more of the valence edge, in one made the lowest empty state another band's, and moved the d states' centre up by up to 0.4 eV and the anion's p down by up to 0.6 in the five where those were compared, while another choice of orbitals often changes a share by 10 to 60% of itself."}, "notes": ["Our DFT code projects the states on free atoms' orbitals, made orthogonal by Löwdin's method, and our own script averages over energy, so counts and shares are approximate.", "A shell's centre is the mean energy of the middle 80% of its filled states, over all its element's atoms, and its marks are the means around their 10% and 90% points. Its count includes its share of the bonds, so a formally empty shell has one too.", "What a shell has below the lowest energy that is counted, as in the 2s bands of N, O and F, is left out, so its count can be short.", "Energies are from the valence-band top, and states are counted down to −12 eV, or −17 for Sb 5s. A shell may have gaps between its marks, so its centre is a mean and needn't be a level. Weight in a distant band can pull a mark far out, and the centre too.", "The U lowers the filled states of the shell that it acts on and raises the empty ones, so these figures depend on its size.", "The shares of the highest filled and the lowest empty state are means over any states that are degenerate with them. Those within 0.3 eV can differ, since a flatter band nearby can outweigh that state.", "The rest of the states lies in shells that aren't named, such as most elements' outer s, or in no orbital, as between the atoms. Most metals' empty p shells aren't projected on, so their neighbours' counts and shares take in part of that weight.", "These states are calculated without spin–orbit coupling, which would split Sb 5p.", "The remaining notes are on the crystal's structure and ground state.", "In our tests on oxides, the gap in r²SCAN with a U missed measured ones by 0.5 eV on average, and was about as often too wide as too narrow.", "r²SCAN+U can choose the wrong magnetic order, or give one to a crystal that really has none."], "values": {"filled_shells": {"Mn 3d": {"electrons_per_atom": 4.9, "centre_eV": -3.74, "lower_mark_eV": -6.4, "upper_mark_eV": -1.1}, "Sb 5s": {"electrons_per_atom": 0.7, "centre_eV": -9.01, "lower_mark_eV": -9.3, "upper_mark_eV": -6.4}, "Sb 5p": {"electrons_per_atom": 1.0, "centre_eV": -5.83, "lower_mark_eV": -6.9, "upper_mark_eV": -3.4}, "O 2p": {"electrons_per_atom": 5.1, "centre_eV": -3.81, "lower_mark_eV": -6.5, "upper_mark_eV": -1.9}}, "shares_within_0.3_eV_of_the_valence_band_top_percent": {"O 2p": 48, "Mn 3d": 48, "the rest": 4}, "shares_within_0.3_eV_of_the_conduction_band_bottom_percent": {"Mn 3d": 48, "O 2p": 42, "Sb 5p": 2, "the rest": 7}, "shares_of_the_highest_filled_state_percent": {"O 2p": 51, "Mn 3d": 46, "the rest": 3}, "shares_of_the_lowest_empty_state_percent": {"Mn 3d": 49, "O 2p": 39, "Sb 5p": 2, "the rest": 9}, "other_spins_edge_below_the_valence_band_top_eV": 1.9, "other_spins_edge_above_the_conduction_band_bottom_eV": 1.01, "top_and_bottom_have_opposite_spins": false}, "structure": {"cell": {"a": 5.101, "c": 14.406}, "sites": [["Li", "3a", 0, 0, 0], ["Mn", "3a", 0, 0, 0.2118], ["Mn", "3a", 0, 0, 0.728], ["Sb", "3a", 0, 0, 0.5271], ["O", "9b", 0.0165, 0.3101, 0.1282], ["O", "9b", 0.0442, 0.7033, 0.2805]], "relaxed_in": "r²SCAN+U (U = 1.7 eV on Mn)", "starting_structure": "a calculated one from the Alexandria database"}, "ground_state": {"method": "r²SCAN+U", "program": "our DFT code", "energy_above_hull_meV_per_atom": 42, "magnetic_order": "ferromagnetic"}, "run_times": {"this_property": ["Our DFT code, r²SCAN+U single point with density of states (10 atoms, 6×6×6 k-mesh, 13×13×13 k-mesh for the density of states, spin-polarised): 24 s on 16 vCPUs (AMD EPYC)."]}}